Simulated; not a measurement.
{"formula": "Mg4NiCu3", "space_group": "P4/mmm", "property": "orbital make-up of the electronic states", "method": {"name": "r²SCAN, with Löwdin's projections of the states", "program": "our DFT code", "known_error": "In our tests on 61 crystals, our DFT code and VASP agreed within 0.05 eV on a centre and 1 point on a share nine times in ten, but another choice of orbitals often changes a share by 10 to 60% of itself, and typically moves a centre by 0.1 eV, or by 0.3 for an early metal's d and 0.7 for a metal's p."}, "notes": ["Our DFT code projects the states on free atoms' orbitals, made orthogonal by Löwdin's method, and our own script averages over energy, so counts and shares are approximate.", "A shell's centre is the mean energy of the middle 80% of its filled states, over all its element's atoms, and its marks are the means around their 10% and 90% points. Its count includes its share of the bonds, so a formally empty shell has one too.", "Energies are from the Fermi level, and states are counted down to −12 eV. A shell may have gaps between its marks, so its centre is a mean and needn't be a level. Weight in a distant band can pull a mark far out, and the centre too.", "Densities of states are of both spins, and are converged to about 5%, except beside narrow peaks and in dips. Those at the Fermi level are averaged over about 0.1 eV, so beside a steep edge they take in its tail."], "caution": "Some of these results are doubtful; see the notes after them.", "structure": {"cell": {"a": 4.361, "c": 6.22}, "sites": [["Mg", "4i", 0, 0.5, 0.2448], ["Ni", "1a", 0, 0, 0], ["Cu", "1b", 0, 0, 0.5], ["Cu", "1c", 0.5, 0.5, 0], ["Cu", "1d", 0.5, 0.5, 0.5]], "relaxed_in": "r²SCAN", "starting_structure": "a calculated one from the Alexandria database"}, "values": {"filled_shells": {"Ni 3d": {"electrons_per_atom": 9.1, "centre_eV": -1.47, "lower_mark_eV": -2.3, "upper_mark_eV": -0.8}, "Cu 3d": {"electrons_per_atom": 9.9, "centre_eV": -3.21, "lower_mark_eV": -3.8, "upper_mark_eV": -2.6}}, "states_at_the_fermi_level_per_eV_per_atom": 0.34, "mean_states_per_eV_per_atom_in_ranges_from_the_fermi_level": {"−1.5 to 0 eV": 0.68, "−0.3 to 0 eV": 0.38, "0 to 0.3 eV": 0.34, "0 to 1.5 eV": 0.28}, "shares_at_the_fermi_level_percent": {"Ni 3d": 21, "Cu 3d": 6, "the rest": 73}, "states_at_the_fermi_level_per_eV_per_atom_of_its_element": {"Ni 3d": 0.56, "Cu 3d": 0.058}}, "ground_state": {"method": "r²SCAN", "program": "our DFT code", "energy_above_hull_meV_per_atom": 60, "magnetic_order": "none"}, "notes_on_the_results": {"notes": ["Within 1.5 eV of the Fermi level the density of states, per eV and atom and averaged over about 0.1 eV, is highest (2.23) at the lower end of that range. Within 1.5 eV of the Fermi level it is lowest (0.25) at the upper end of that range.", "The rest of the states lies in shells that aren't named, such as most elements' outer s, or in no orbital, as between the atoms. At the Fermi level it is so large that the named shells are a poor description. Most metals' empty p shells aren't projected on, so their neighbours' counts and shares take in part of that weight."]}, "run_times": {"this_property": ["Our DFT code, r²SCAN single point with density of states (8 atoms, 384 k-points, 2,475-point k-mesh for the density of states): 10 s on 16 vCPUs (AMD EPYC)."]}}